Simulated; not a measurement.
{"material": "amorphous Y₁O₀.₉₁N₀.₃₉ on Ga₂AsP", "family": "amorphous insulators on silicon, germanium and other cubic channels", "design": {"channel": "Ga2AsP", "host": "Y", "guest": null, "share": 0.2, "nitrogen": 0.3}, "what": "one periodic stack of amorphous Y₁O₀.₉₁N₀.₃₉ and Ga₂AsP(001), with two interfaces", "formula": "Ga48Y54As20N24O57P20", "method": "A stack is periodic, with two abrupt interfaces on Ga₂AsP(001), and has no native oxide, interlayer, hydrogen or fixed charge. Both of the channel's faces end in Ga. The insulator has just enough extra anions to take the electrons of the faces' cut bonds. The channel is an unstrained, ordered cell of eight atoms, and not a random alloy. The insulator was melted and quenched between the faces by the learned potential PET-MAD, with every mass set to 25 u, under restraints that keep the channel whole, its back bonds free of anions, the anions apart and the film unpolarised. Then r²SCAN relaxed it for up to about eight steps at one k-point, with the channel's inner planes held, and lined up the two sides by the potentials at their atoms. The insulator's edges are medians over 6 cells of the glass alone, which PET-MAD quenched and r²SCAN relaxed. They are from PBE0 with 1/ε∞ of exact exchange, in one snapshot of PET-MAD's zero-point and 300 K vibrations. The channel's edges are HSE06's at r²SCAN's lattice, with the valence edge raised as spin–orbit coupling raises r²SCAN's. The code is our DFT code, but for the channel's lattice and spin–orbit shift and the glass's ε∞, which are VASP's.", "check_against_measurements": {"summary": "This method failed its check, against internal photoemission from one group on 12 channels and photoemission from seven groups on silicon. Between channels, a change in the insulator's conduction edge over the channel's valence edge was 0.68 eV off (root mean square), where 0.5 was allowed and predicting no change gives 0.70. A change of insulator was 0.69 eV off for electrons, against 0.64, and 0.87 for holes, against 0.92. Without silica, both were about twice as far off as predicting no change. Against internal photoemission, the conduction edges of insulators other than silica lay 0.5 eV too low on silicon, on average, and 0.5 eV too high on germanium. Barriers for holes were 0.7 eV too high on average, and Al₂O₃'s and HfO₂'s on silicon 0.9 to 2.3 eV too high. Nine of the alloy channels weren't compared, SiGe among them. The channel's gap, which the barrier for electrons subtracts, is unchecked, as are the density, the permittivity and the bonds.", "properties": {}}, "caveats": ["The potential feels no long-range field, and it sets where the ions near the interface end up, and so the interface's dipole. Melting eight pairs again in r²SCAN moved their mean barriers by up to 0.7 eV, and the standard errors leave that out.", "A stack has a gap if r²SCAN gives it over 0.3 eV at its one k-point. The others are averaged in, and the mean is unsound if they are the majority.", "By our own rule, a cell is partly crystallised if its cations' strongest Bragg peak is over half a perfect crystal's. Glassy ones have 0.15 to 0.4 of it, and some lie between.", "The hybrid's gaps of these glasses can miss those of real films by about 2 eV either way. Silica's is 9.9 eV against a measured 8.9 (Afanas'ev and Stesmans, 2000)."], "this_stack": {"electron_barrier_ev": 1.035, "hole_barrier_ev": 0.59, "r2scan_gap_at_one_k_point_ev": 1.412}, "mean_of_all_stacks": {"electron_barrier_ev": 0.742, "hole_barrier_ev": 0.884, "percent_with_a_gap": 100.0}, "partly_crystallised": false, "strongest_bragg_peak_of_the_cations": 0.379, "mean_atom_of_the_channel_faces": {"bonds_to_insulator_anions": 1.75, "bonds_to_insulator_cations": 0.0, "bonds_along_the_face": 0.0, "share_with_under_four_bonds": 0.25}, "largest_force_left_ev_angstrom": 0.086, "quench_ps": 13.8, "structure_from_learned_potential": {"lattice_angstrom": [[11.115, 0.0, 0.0], [0.0, 11.115, 0.0], [0.0, 0.0, 33.143]], "sites_fractional": [["Ga", 0.047, 0.0426, 0.419], ["Ga", 0.2567, 0.2699, 0.4202], ["Ga", 0.9791, 0.4838, 0.4129], ["Ga", 0.2512, 0.7834, 0.4261], ["Ga", 0.4852, 0.9486, 0.4245], ["Ga", 0.7851, 0.3059, 0.4218], ["Ga", 0.4728, 0.4738, 0.423], ["Ga", 0.7456, 0.7716, 0.4215], ["P", 0.1265, 0.3806, 0.3767], ["As", 0.3813, 0.1225, 0.3808], ["P", 0.1309, 0.8877, 0.3786], ["As", 0.3663, 0.6283, 0.3826], ["P", 0.6233, 0.3782, 0.3794], ["As", 0.8776, 0.1362, 0.3821], ["P", 0.6221, 0.8712, 0.3762], ["As", 0.875, 0.6416, 0.3787], ["Ga", 0.0054, 0.2506, 0.3352], ["Ga", 0.2531, 0.0067, 0.3356], ["Ga", 0.0104, 0.7585, 0.3356], ["Ga", 0.2492, 0.5061, 0.3359], ["Ga", 0.5054, 0.2467, 0.3364], ["Ga", 0.7484, 0.0049, 0.3366], ["Ga", 0.4996, 0.7412, 0.3363], ["Ga", 0.745, 0.5045, 0.3361], ["P", 0.125, 0.125, 0.2934], ["As", 0.375, 0.375, 0.2934], ["P", 0.125, 0.625, 0.2934], ["As", 0.375, 0.875, 0.2934], ["P", 0.625, 0.125, 0.2934], ["As", 0.875, 0.375, 0.2934], ["P", 0.625, 0.625, 0.2934], ["As", 0.875, 0.875, 0.2934], ["Ga", 0.0044, 0.0, 0.2515], ["Ga", 0.2456, 0.25, 0.2515], ["Ga", 0.0044, 0.5, 0.2515], ["Ga", 0.2456, 0.75, 0.2515], ["Ga", 0.5044, 0.0, 0.2515], ["Ga", 0.7456, 0.25, 0.2515], ["Ga", 0.5044, 0.5, 0.2515], ["Ga", 0.7456, 0.75, 0.2515], ["P", 0.125, 0.375, 0.2096], ["As", 0.375, 0.125, 0.2096], ["P", 0.125, 0.875, 0.2096], ["As", 0.375, 0.625, 0.2096], ["P", 0.625, 0.375, 0.2096], ["As", 0.875, 0.125, 0.2096], ["P", 0.625, 0.875, 0.2096], ["As", 0.875, 0.625, 0.2096], ["Ga", 0.0044, 0.25, 0.1677], ["Ga", 0.2456, 0.0, 0.1677], ["Ga", 0.0044, 0.75, 0.1677], ["Ga", 0.2456, 0.5, 0.1677], ["Ga", 0.5044, 0.25, 0.1677], ["Ga", 0.7456, 0.0, 0.1677], ["Ga", 0.5044, 0.75, 0.1677], ["Ga", 0.7456, 0.5, 0.1677], ["P", 0.125, 0.125, 0.1258], ["As", 0.375, 0.375, 0.1258], ["P", 0.125, 0.625, 0.1258], ["As", 0.375, 0.875, 0.1258], ["P", 0.625, 0.125, 0.1258], ["As", 0.875, 0.375, 0.1258], ["P", 0.625, 0.625, 0.1258], ["As", 0.875, 0.875, 0.1258], ["Ga", 0.0003, 0.0062, 0.0825], ["Ga", 0.2476, 0.2464, 0.0817], ["Ga", 0.0071, 0.4958, 0.0833], ["Ga", 0.2497, 0.7513, 0.0849], ["Ga", 0.5089, 0.0006, 0.0806], ["Ga", 0.7443, 0.2468, 0.0826], ["Ga", 0.5034, 0.5017, 0.0852], ["Ga", 0.7486, 0.7489, 0.0838], ["P", 0.1232, 0.3706, 0.0384], ["As", 0.3937, 0.1427, 0.0351], ["P", 0.1389, 0.8871, 0.0395], ["As", 0.3855, 0.6345, 0.0435], ["P", 0.623, 0.382, 0.0431], ["As", 0.8778, 0.1337, 0.0379], ["P", 0.6359, 0.8672, 0.0379], ["As", 0.8768, 0.6234, 0.0405], ["Ga", 0.9654, 0.2996, 0.9923], ["Ga", 0.2795, 0.0009, 0.9967], ["Ga", 0.0522, 0.7143, 0.0139], ["Ga", 0.2595, 0.5008, 0.0063], ["Ga", 0.4972, 0.321, 0.9894], ["Ga", 0.7615, 0.9929, 0.9969], ["Ga", 0.5374, 0.721, 0.9965], ["Ga", 0.7465, 0.4919, 0.9978], ["N", 0.6024, 0.0984, 0.6983], ["O", 0.4782, 0.2085, 0.5184], ["O", 0.3157, 0.8623, 0.6134], ["O", 0.8628, 0.7195, 0.7425], ["Y", 0.2812, 0.1507, 0.8225], ["O", 0.9415, 0.9295, 0.8051], ["Y", 0.6317, 0.9904, 0.6389], ["N", 0.8343, 0.3793, 0.9697], ["O", 0.8665, 0.9479, 0.9543], ["O", 0.1464, 0.6148, 0.9821], ["Y", 0.7811, 0.8033, 0.8017], ["Y", 0.6283, 0.2067, 0.5625], ["N", 0.5046, 0.7907, 0.5396], ["N", 0.3718, 0.3593, 0.4511], ["Y", 0.0803, 0.3201, 0.7647], ["Y", 0.1579, 0.5673, 0.5126], ["Y", 0.5851, 0.9132, 0.7342], ["O", 0.9562, 0.5885, 0.5116], ["Y", 0.4777, 0.0955, 0.9243], ["N", 0.0701, 0.1131, 0.5934], ["O", 0.508, 0.9292, 0.8898], ["O", 0.565, 0.285, 0.9379], ["Y", 0.9322, 0.4617, 0.6644], ["O", 0.7967, 0.7591, 0.8687], ["N", 0.5576, 0.8186, 0.7983], ["Y", 0.8768, 0.8212, 0.6747], ["O", 0.7304, 0.4864, 0.6635], ["Y", 0.5605, 0.0257, 0.8277], ["O", 0.6042, 0.5221, 0.8765], ["O", 0.7606, 0.6419, 0.5572], ["Y", 0.079, 0.8639, 0.8449], ["N", 0.3788, 0.8523, 0.4548], ["Y", 0.0513, 0.9974, 0.7554], ["O", 0.1907, 0.1509, 0.7532], ["O", 0.9094, 0.1616, 0.5225], ["O", 0.1855, 0.4915, 0.7595], ["O", 0.7271, 0.3961, 0.5366], ["Y", 0.3198, 0.1037, 0.6002], ["O", 0.0011, 0.5116, 0.8888], ["N", 0.2608, 0.9419, 0.8334], ["O", 0.0653, 0.8903, 0.6456], ["Y", 0.2334, 0.523, 0.8272], ["Y", 0.065, 0.0944, 0.6601], ["O", 0.666, 0.2148, 0.806], ["O", 0.9548, 0.4737, 0.7317], ["Y", 0.7701, 0.2154, 0.9315], ["N", 0.1529, 0.3218, 0.8295], ["N", 0.1516, 0.8241, 0.7399], ["O", 0.5264, 0.5841, 0.611], ["O", 0.6456, 0.0489, 0.9605], ["Y", 0.2569, 0.832, 0.678], ["Y", 0.7683, 0.5259, 0.7439], ["Y", 0.1, 0.316, 0.595], ["O", 0.1141, 0.8271, 0.9091], ["O", 0.3576, 0.6361, 0.7892], ["O", 0.9397, 0.1799, 0.7748], ["N", 0.5753, 0.026, 0.4636], ["Y", 0.9188, 0.356, 0.5168], ["Y", 0.4692, 0.5589, 0.9243], ["N", 0.8185, 0.3162, 0.8731], ["O", 0.5091, 0.06, 0.5893], ["N", 0.2565, 0.0209, 0.54], ["O", 0.9331, 0.4491, 0.5932], ["Y", 0.3743, 0.6963, 0.5845], ["Y", 0.755, 0.5657, 0.4927], ["Y", 0.4519, 0.6858, 0.4871], ["Y", 0.5437, 0.6122, 0.8107], ["Y", 0.7783, 0.0469, 0.478], ["O", 0.4465, 0.1748, 0.8641], ["O", 0.7219, 0.9949, 0.7796], ["Y", 0.3298, 0.8308, 0.7807], ["O", 0.7209, 0.3262, 0.7292], ["N", 0.3006, 0.3102, 0.5939], ["N", 0.6613, 0.8199, 0.6813], ["O", 0.9525, 0.8602, 0.5491], ["O", 0.151, 0.1549, 0.4441], ["Y", 0.7076, 0.9001, 0.9089], ["O", 0.0116, 0.0712, 0.8736], ["O", 0.9852, 0.9819, 0.4675], ["N", 0.1279, 0.3443, 0.5233], ["O", 0.9212, 0.0182, 0.7044], ["N", 0.1567, 0.6841, 0.5664], ["Y", 0.1253, 0.6331, 0.9158], ["Y", 0.1101, 0.1252, 0.5109], ["Y", 0.9602, 0.6516, 0.5816], ["N", 0.7055, 0.0689, 0.877], ["O", 0.7126, 0.024, 0.5384], ["O", 0.4614, 0.7462, 0.9477], ["Y", 0.8469, 0.12, 0.8335], ["O", 0.0945, 0.6727, 0.821], ["Y", 0.3627, 0.5245, 0.7307], ["N", 0.8769, 0.4213, 0.4509], ["Y", 0.571, 0.646, 0.6742], ["N", 0.7758, 0.7788, 0.4759], ["O", 0.5704, 0.3398, 0.6091], ["Y", 0.7826, 0.1343, 0.7379], ["O", 0.3775, 0.4313, 0.9717], ["O", 0.2577, 0.0655, 0.6644], ["O", 0.6304, 0.5937, 0.9742], ["O", 0.7514, 0.5835, 0.8069], ["O", 0.3566, 0.5541, 0.5263], ["O", 0.7848, 0.8917, 0.6108], ["N", 0.2833, 0.0078, 0.9423], ["Y", 0.3364, 0.8406, 0.9002], ["Y", 0.7016, 0.8244, 0.5496], ["Y", 0.9807, 0.7915, 0.4883], ["N", 0.3051, 0.62, 0.8884], ["Y", 0.8799, 0.0463, 0.5793], ["O", 0.7204, 0.2322, 0.4671], ["Y", 0.4023, 0.4243, 0.6356], ["O", 0.1506, 0.7038, 0.4631], ["O", 0.5686, 0.564, 0.7401], ["O", 0.0032, 0.2103, 0.945], ["Y", 0.1419, 0.8884, 0.5813], ["Y", 0.8069, 0.5487, 0.8702], ["O", 0.7449, 0.1534, 0.6176], ["N", 0.4407, 0.3358, 0.6979], ["Y", 0.4452, 0.9803, 0.5184], ["O", 0.4817, 0.4122, 0.8109], ["Y", 0.3674, 0.1263, 0.7145], ["Y", 0.545, 0.2995, 0.7629], ["Y", 0.6973, 0.4914, 0.5941], ["Y", 0.3393, 0.3507, 0.5262], ["N", 0.3597, 0.6327, 0.6749], ["Y", 0.0546, 0.6543, 0.7561], ["O", 0.4356, 0.1326, 0.7789], ["O", 0.9436, 0.652, 0.6487], ["Y", 0.6358, 0.2827, 0.6695], ["O", 0.5786, 0.555, 0.4604], ["O", 0.0448, 0.2983, 0.6613], ["Y", 0.0512, 0.0149, 0.9329], ["Y", 0.0194, 0.3164, 0.8831], ["Y", 0.5979, 0.3162, 0.8587], ["Y", 0.5311, 0.2143, 0.4551], ["O", 0.391, 0.9193, 0.7223]]}, "structure_after_r2scan": {"lattice_angstrom": [[11.115, 0.0, 0.0], [0.0, 11.115, 0.0], [0.0, 0.0, 33.143]], "sites_fractional": [["Ga", 0.0425, 0.0397, 0.4195], ["Ga", 0.2528, 0.2649, 0.4206], ["Ga", 0.9739, 0.4814, 0.4133], ["Ga", 0.2453, 0.7765, 0.4257], ["Ga", 0.4784, 0.9469, 0.4248], ["Ga", 0.7819, 0.3014, 0.4217], ["Ga", 0.4691, 0.4698, 0.423], ["Ga", 0.7375, 0.766, 0.4222], ["P", 0.1229, 0.3786, 0.3771], ["As", 0.3776, 0.1196, 0.3806], ["P", 0.1281, 0.8859, 0.3782], ["As", 0.3632, 0.6246, 0.3821], ["P", 0.6208, 0.3765, 0.3791], ["As", 0.8762, 0.1353, 0.3812], ["P", 0.6175, 0.8698, 0.3764], ["As", 0.8713, 0.6398, 0.3784], ["Ga", 0.0046, 0.2494, 0.3353], ["Ga", 0.2504, 0.0045, 0.3357], ["Ga", 0.0085, 0.7567, 0.336], ["Ga", 0.2456, 0.5032, 0.336], ["Ga", 0.5039, 0.2446, 0.337], ["Ga", 0.746, 0.0022, 0.3372], ["Ga", 0.498, 0.7393, 0.3367], ["Ga", 0.7425, 0.5024, 0.3364], ["P", 0.125, 0.125, 0.2934], ["As", 0.375, 0.375, 0.2934], ["P", 0.125, 0.625, 0.2934], ["As", 0.375, 0.875, 0.2934], ["P", 0.625, 0.125, 0.2934], ["As", 0.875, 0.375, 0.2934], ["P", 0.625, 0.625, 0.2934], ["As", 0.875, 0.875, 0.2934], ["Ga", 0.0044, 0.0, 0.2515], ["Ga", 0.2456, 0.25, 0.2515], ["Ga", 0.0044, 0.5, 0.2515], ["Ga", 0.2456, 0.75, 0.2515], ["Ga", 0.5044, 0.0, 0.2515], ["Ga", 0.7456, 0.25, 0.2515], ["Ga", 0.5044, 0.5, 0.2515], ["Ga", 0.7456, 0.75, 0.2515], ["P", 0.125, 0.375, 0.2096], ["As", 0.375, 0.125, 0.2096], ["P", 0.125, 0.875, 0.2096], ["As", 0.375, 0.625, 0.2096], ["P", 0.625, 0.375, 0.2096], ["As", 0.875, 0.125, 0.2096], ["P", 0.625, 0.875, 0.2096], ["As", 0.875, 0.625, 0.2096], ["Ga", 0.0044, 0.25, 0.1677], ["Ga", 0.2456, 0.0, 0.1677], ["Ga", 0.0044, 0.75, 0.1677], ["Ga", 0.2456, 0.5, 0.1677], ["Ga", 0.5044, 0.25, 0.1677], ["Ga", 0.7456, 0.0, 0.1677], ["Ga", 0.5044, 0.75, 0.1677], ["Ga", 0.7456, 0.5, 0.1677], ["P", 0.125, 0.125, 0.1258], ["As", 0.375, 0.375, 0.1258], ["P", 0.125, 0.625, 0.1258], ["As", 0.375, 0.875, 0.1258], ["P", 0.625, 0.125, 0.1258], ["As", 0.875, 0.375, 0.1258], ["P", 0.625, 0.625, 0.1258], ["As", 0.875, 0.875, 0.1258], ["Ga", 0.0012, 0.005, 0.0824], ["Ga", 0.2466, 0.2463, 0.0815], ["Ga", 0.007, 0.4959, 0.0832], ["Ga", 0.2499, 0.7507, 0.0847], ["Ga", 0.5096, 0.9997, 0.0803], ["Ga", 0.7437, 0.2465, 0.0824], ["Ga", 0.5041, 0.5012, 0.0853], ["Ga", 0.7483, 0.7481, 0.0837], ["P", 0.1195, 0.3676, 0.0389], ["As", 0.3924, 0.1413, 0.0353], ["P", 0.1379, 0.8844, 0.04], ["As", 0.3841, 0.6317, 0.0437], ["P", 0.6212, 0.3798, 0.0432], ["As", 0.8754, 0.1303, 0.0382], ["P", 0.6327, 0.8641, 0.0382], ["As", 0.8737, 0.6202, 0.0404], ["Ga", 0.9611, 0.2932, 0.9925], ["Ga", 0.2777, 0.9982, 0.9967], ["Ga", 0.0493, 0.7128, 0.0139], ["Ga", 0.257, 0.497, 0.0072], ["Ga", 0.4929, 0.3154, 0.9897], ["Ga", 0.7589, 0.9877, 0.9971], ["Ga", 0.5346, 0.7164, 0.996], ["Ga", 0.7441, 0.4881, 0.9973], ["N", 0.5937, 0.0911, 0.6994], ["O", 0.4728, 0.2044, 0.5194], ["O", 0.3065, 0.8545, 0.614], ["O", 0.8542, 0.7123, 0.7425], ["Y", 0.2748, 0.1431, 0.8233], ["O", 0.9349, 0.9206, 0.8053], ["Y", 0.6238, 0.9836, 0.6397], ["N", 0.8318, 0.3748, 0.9697], ["O", 0.8636, 0.9404, 0.9553], ["O", 0.1436, 0.6111, 0.9832], ["Y", 0.7746, 0.7958, 0.8018], ["Y", 0.6209, 0.2005, 0.5642], ["N", 0.4964, 0.7843, 0.5397], ["N", 0.368, 0.3554, 0.4507], ["Y", 0.0728, 0.3119, 0.7659], ["Y", 0.1486, 0.5599, 0.5126], ["Y", 0.5759, 0.9049, 0.7344], ["O", 0.9483, 0.5827, 0.5118], ["Y", 0.4748, 0.089, 0.9244], ["N", 0.0649, 0.1058, 0.593], ["O", 0.5036, 0.9226, 0.8906], ["O", 0.5597, 0.2791, 0.9387], ["Y", 0.9242, 0.455, 0.6649], ["O", 0.7892, 0.7532, 0.8691], ["N", 0.5479, 0.8117, 0.7982], ["Y", 0.8678, 0.8139, 0.675], ["O", 0.7218, 0.4795, 0.6641], ["Y", 0.5536, 0.0173, 0.8279], ["O", 0.598, 0.5144, 0.8768], ["O", 0.753, 0.6362, 0.5578], ["Y", 0.0714, 0.8581, 0.846], ["N", 0.3724, 0.8473, 0.4538], ["Y", 0.043, 0.99, 0.7557], ["O", 0.1832, 0.1428, 0.754], ["O", 0.9011, 0.1545, 0.5233], ["O", 0.1769, 0.4851, 0.7602], ["O", 0.7181, 0.3905, 0.5369], ["Y", 0.3103, 0.0966, 0.601], ["O", 0.9949, 0.5065, 0.8895], ["N", 0.2546, 0.9337, 0.8341], ["O", 0.0537, 0.8847, 0.6448], ["Y", 0.2227, 0.518, 0.8279], ["Y", 0.0559, 0.0866, 0.6603], ["O", 0.6603, 0.205, 0.8058], ["O", 0.947, 0.4669, 0.7318], ["Y", 0.763, 0.2103, 0.9316], ["N", 0.1455, 0.3156, 0.8303], ["N", 0.1437, 0.8164, 0.7397], ["O", 0.5171, 0.576, 0.6114], ["O", 0.6427, 0.0443, 0.9614], ["Y", 0.2497, 0.8231, 0.6789], ["Y", 0.7604, 0.5186, 0.7443], ["Y", 0.0911, 0.3093, 0.5953], ["O", 0.1087, 0.8207, 0.9102], ["O", 0.3501, 0.6277, 0.7901], ["O", 0.9333, 0.17, 0.7751], ["N", 0.5689, 0.0225, 0.4639], ["Y", 0.9099, 0.3489, 0.5169], ["Y", 0.4633, 0.5524, 0.9245], ["N", 0.8133, 0.3095, 0.8734], ["O", 0.5005, 0.0543, 0.5907], ["N", 0.2515, 0.016, 0.5397], ["O", 0.9243, 0.4433, 0.5934], ["Y", 0.3656, 0.6894, 0.5847], ["Y", 0.748, 0.5608, 0.4937], ["Y", 0.4417, 0.6804, 0.4873], ["Y", 0.5369, 0.6054, 0.8108], ["Y", 0.7728, 0.04, 0.4793], ["O", 0.4403, 0.1674, 0.8646], ["O", 0.7143, 0.9855, 0.7805], ["Y", 0.3225, 0.8222, 0.7812], ["O", 0.7137, 0.3185, 0.7296], ["N", 0.2919, 0.3041, 0.5944], ["N", 0.6515, 0.8121, 0.6812], ["O", 0.9447, 0.8564, 0.5488], ["O", 0.1457, 0.1513, 0.4443], ["Y", 0.7035, 0.8954, 0.9095], ["O", 0.0072, 0.0604, 0.8742], ["O", 0.978, 0.9765, 0.4668], ["N", 0.119, 0.338, 0.5234], ["O", 0.9123, 0.0098, 0.7048], ["N", 0.148, 0.679, 0.5658], ["Y", 0.1183, 0.6274, 0.9168], ["Y", 0.1021, 0.1193, 0.5121], ["Y", 0.952, 0.6455, 0.582], ["N", 0.6997, 0.0644, 0.8782], ["O", 0.7038, 0.0174, 0.5391], ["O", 0.4562, 0.7398, 0.9478], ["Y", 0.8419, 0.1141, 0.8343], ["O", 0.0849, 0.6674, 0.8211], ["Y", 0.3544, 0.5159, 0.7317], ["N", 0.8707, 0.4185, 0.4509], ["Y", 0.5621, 0.6374, 0.6752], ["N", 0.7699, 0.7749, 0.4762], ["O", 0.5632, 0.3335, 0.61], ["Y", 0.774, 0.1261, 0.7393], ["O", 0.3729, 0.4256, 0.9726], ["O", 0.2483, 0.0589, 0.665], ["O", 0.6275, 0.5896, 0.9741], ["O", 0.745, 0.5767, 0.8073], ["O", 0.3473, 0.5474, 0.5263], ["O", 0.7768, 0.8842, 0.6111], ["N", 0.2804, 0.0031, 0.9426], ["Y", 0.3312, 0.8341, 0.8999], ["Y", 0.6932, 0.8182, 0.5506], ["Y", 0.9755, 0.7865, 0.4888], ["N", 0.2978, 0.6124, 0.8892], ["Y", 0.8728, 0.038, 0.58], ["O", 0.7187, 0.2256, 0.4664], ["Y", 0.395, 0.4165, 0.6361], ["O", 0.143, 0.6958, 0.462], ["O", 0.5611, 0.5584, 0.7404], ["O", 0.9996, 0.204, 0.9456], ["Y", 0.1346, 0.8819, 0.5819], ["Y", 0.7999, 0.5428, 0.8703], ["O", 0.7373, 0.1453, 0.6184], ["N", 0.4334, 0.3277, 0.6982], ["Y", 0.4399, 0.9762, 0.5198], ["O", 0.4794, 0.4036, 0.8105], ["Y", 0.359, 0.1179, 0.715], ["Y", 0.5378, 0.289, 0.7628], ["Y", 0.6896, 0.4857, 0.595], ["Y", 0.3305, 0.3443, 0.5275], ["N", 0.3514, 0.6253, 0.6762], ["Y", 0.0461, 0.6473, 0.7562], ["O", 0.4282, 0.1228, 0.7797], ["O", 0.9335, 0.6447, 0.6487], ["Y", 0.6275, 0.2752, 0.6704], ["O", 0.5723, 0.554, 0.4601], ["O", 0.035, 0.2905, 0.6606], ["Y", 0.0469, 0.0078, 0.9334], ["Y", 0.0131, 0.3122, 0.8843], ["Y", 0.5923, 0.3083, 0.8582], ["Y", 0.5279, 0.2119, 0.4569], ["O", 0.3827, 0.9115, 0.7223]]}, "definitions": "The barrier for holes is the channel's valence edge less the insulator's, and that for electrons is the insulator's conduction edge less the channel's. By our own rule, the glass's valence edge passes over one filled level for every 20 anions, which in oxides usually puts it 0.2 to 0.7 eV under the highest, and with nitrogen can put it further. Its conduction edge passes over up to as many empty levels that are spread over fewer than ten atoms.", "run_times": ["r²SCAN and HSE06 on the channel's crystal in our DFT code (8 atoms): 49 s on 16 vCPUs (AMD EPYC).", "melt, quench and vibrations of the glass with PET-MAD, 6 runs (99 atoms): 997 to 1,136 s each on 4 vCPUs (Intel Xeon).", "r²SCAN relaxation of the glass in our DFT code, 6 runs (99 atoms): 90 to 743 s each on 16 vCPUs (AMD EPYC).", "levels of the glass in our DFT code, once with HSE06 and twice with dielectric-dependent PBE0, 6 runs (99 atoms): 201 to 365 s each on 16 vCPUs (AMD EPYC).", "melt and quench of the insulator on the channel with PET-MAD, 10 runs (223 atoms): 643 to 2,545 s each on 16 vCPUs (AMD EPYC, Intel Xeon).", "r²SCAN relaxation of the stack in our DFT code, 10 runs (223 atoms): 251 to 680 s each on 16 vCPUs (AMD EPYC, Intel Xeon)."]}